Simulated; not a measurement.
{"formula": "RbAg3S2", "space_group": "C2/m", "property": "point defect", "of": {"defect": "Cl on S's site", "site": ["S", "4i", 0.4805, 0, 0.773]}, "method": {"name": "HSE06 supercell at one k-point, with the atoms held where r²SCAN left them after a search in PBEsol, and corrected for its size", "program": "VASP 6.6.1, with our DFT code for the band gap and the permittivities, and pydefect 0.10.1 for the correction"}, "notes": ["Only the nearest neighbours are listed, so longer bonds may be left out.", "A shallow level's depth isn't the hybrid's own, since the model takes its mass and permittivity from the study in r²SCAN.", "The remaining notes are on the crystal's structure and ground state.", "r²SCAN puts Cu's and Ag's filled d levels too high, so such a compound's gap is typically 0.6 to 1.1 eV too narrow, and can close."], "caution": "Some of these results are doubtful; see the notes after them.", "structure": {"cell": {"a": 16.073, "b": 4.298, "c": 8.858, "beta": 114.34}, "sites": [["Rb", "4i", 0.1329, 0, 0.0414], ["Ag", "4i", 0.0604, 0, 0.4054], ["Ag", "4i", 0.3111, 0, 0.5865], ["Ag", "4i", 0.4025, 0, 0.3493], ["S", "4i", 0.1967, 0, 0.704], ["S", "4i", 0.4805, 0, 0.773]], "relaxed_in": "r²SCAN", "starting_structure": "a calculated one from the Materials Project"}, "values": {"host_band_gap_eV": 1.15, "stable_charges": [1, 0], "transition_levels": [{"charges": "+1/0", "above_valence_band_eV": 1.12, "below_conduction_band_eV": 0.02, "kind": "shallow donor"}]}, "ground_state": {"method": "r²SCAN", "program": "our DFT code", "energy_above_hull_meV_per_atom": 9, "magnetic_order": "none"}, "notes_on_the_results": {"notes": ["Charges from +1 to −1 were calculated, in a supercell of 48 atoms whose images lie 9.8 Å apart. There, at one mean-value k-point, away from Γ, VASP relaxed ten defect structures with PBEsol, and then, with r²SCAN, the best at each charge that the defect held. A relaxation stops, often at its first step in the second functional, once it is predicted to gain under 4 meV more in the first or 8 meV in the second, and that gain is counted. One that runs out of steps may have up to 50 meV left. The size correction (after Kumagai and Oba) uses a static permittivity of 10.2 to 16.2 by axis. Of two sites it is on the one that is lowest at a charge of +1, by 0.05 eV in PBEsol. Its other charges were started only there, and on another site its levels may differ.", "VASP then ran HSE06 on three of the defect's structures and on the perfect cell, with the atoms held. Those are the states that were stable in r²SCAN or might become so, and the hybrid hasn't tested any other charge. The valence-band top is the perfect cell's highest level, moved by r²SCAN's step from its k-point to the true top, and the gap of 1.1 eV is HSE06's by our DFT code.", "As the Fermi level rises through the gap, the defect's charge goes from +1 to 0. (+1/0) is shallow: no deeper state of its electron was found, and a hydrogen-like model with a calculated band mass of 0.26 free-electron masses binds it by roughly 0.021 eV. No negative state was found to be stable in the gap (though the crossing (+1/−1) lies only 0.19 eV inside the conduction band).", "Counting from the valence-band top, the study from r²SCAN's energies, in the same gap, has (+1/0) shallow, about 0.021 eV from the conduction-band bottom by a hydrogen-like model.", "At a charge of +1, it has 5 Ag at 2.82 to 3.39 Å and 4 Rb at 3.33 to 3.63 Å, where S had 5 Ag at 2.53 to 3.43 Å and 4 Rb at 3.39 to 3.62 Å.", "In HSE06 some of the charge is in a band at a charge of 0, so that state is left out.", "These further numbers aren't settled. A state at a charge of 0 isn't counted, since some of the charge is in a band. If it is counted, then by HSE06's own states, at +1, 0 and −1, (+1/0) lies 0.36 eV inside the conduction band. The energy of so spread an electron depends on the cell. At its one k-point, the perfect crystal's lowest empty level lies 0.63 eV above the conduction-band bottom, and the electron gains up to 0.12 eV by exchange with itself.", "The remaining notes are on the crystal's structure and ground state.", "Another structure of this formula, one from OQMD in space group P-3m1, lies 6 meV per atom below the crystal."], "on_the_method": {"known_error": "Twenty donors' levels were 0.13 eV from measured ones on average, but the eight deeper than 0.1 eV were 0.3 off and the worst 1.2."}}, "run_times": {"this_property": ["Our DFT code, r²SCAN single point (12 atoms, 36 k-points): 8 s on 4 vCPUs (AMD EPYC).", "Our DFT code, HSE06 single point with band energies (12 atoms, 60 k-points, bands at 3 k-points): 2.3 min on 16 vCPUs (AMD EPYC).", "Our DFT code, r²SCAN single point with band energies (12 atoms, 80 k-points, bands at 4 k-points): 14 s on 4 vCPUs (AMD EPYC).", "Our DFT code, r²SCAN DFPT Γ-point phonons, permittivity and Born charges with their ground state (12 atoms, 144 k-points, 576-point k-mesh for the density and further k-points of its own for the field's response): 3.9 min on 16 vCPUs (AMD EPYC).", "pydefect, finite-size charge corrections, 11 runs: 2 to 3 s each on 4 vCPUs, summing to 24 s.", "Its runs, timed or not, include those on the perfect crystal, and the semilocal search for the defect's structures."]}}